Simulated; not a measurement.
{"formula": "La2Pt4Sn3Ge", "space_group": "P-4m2", "property": "Bader charges", "method": {"name": "r²SCAN, with Bader's analysis of the density", "program": "our DFT code", "known_error": "In our tests on over 100 crystals, our DFT code's and VASP's mean charges of an element differed by 0.01 e in the median, and by about 0.3 e at most, in perchlorates, where our DFT code's match a calculation with all the electrons."}, "notes": ["Sites are numbered by element in the order of the structure's list, and are given only where an element's atoms differ by 0.05 e or more.", "A Bader charge is not an oxidation state: in a salt it's usually smaller, and in an alloy it also counts how the atoms share the space.", "Our own script averages the atoms' charges, and gives any maximum of the density on a bond between two like atoms of a non-metal or metalloid to those atoms.", "Electrons between the atoms, as in an electride, count as an atom's unless the density has a maximum there.", "The values leave out spin–orbit coupling."], "structure": {"cell": {"a": 4.609, "c": 10.371}, "sites": [["La", "2g", 0, 0.5, 0.2536], ["Pt", "1a", 0, 0, 0], ["Pt", "1b", 0.5, 0.5, 0], ["Pt", "2g", 0, 0.5, 0.6174], ["Sn", "1c", 0.5, 0.5, 0.5], ["Sn", "2g", 0, 0.5, 0.8704], ["Ge", "1d", 0, 0, 0.5]], "relaxed_in": "r²SCAN", "starting_structure": "a calculated one from the Alexandria database"}, "values": {"mean_charges_e": {"La": 1.65, "Pt": -1.26, "Sn": 0.53, "Ge": 0.17}, "charges_of_unlike_sites_e": {"Pt1": -1.12, "Pt2": -1.11, "Pt3": -1.41}, "mean_basin_volumes_Å3": {"La": 22.6, "Pt": 24.9, "Sn": 19.3, "Ge": 17.5}}, "ground_state": {"method": "r²SCAN", "program": "our DFT code", "energy_above_hull_meV_per_atom": 42, "magnetic_order": "none"}, "run_times": {"this_property": ["Our DFT code, r²SCAN single point with Bader charges (10 atoms, 384 k-points): 65 s on 4 vCPUs (AMD EPYC)."]}}